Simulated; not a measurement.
{"formula": "AcNi2Ir3", "space_group": "P6/mmm", "property": "band gap", "method": {"name": "HSE06, without phonons or spin–orbit coupling", "program": "dft", "known_error": "In our tests HSE06 closed several narrow gaps, of up to 0.3 eV, and an optical one of 0.75 eV. A zero can also be false where the real crystal has a lower symmetry."}, "values": {"band_gap_eV": 0.0, "band_gap_with_spin_orbit_eV": null}, "structure": {"cell": {"a": 5.344, "c": 4.046}, "sites": [["Ac", "1a", 0, 0, 0], ["Ni", "2c", "1/3", "2/3", 0], ["Ir", "3g", 0.5, 0, 0.5]], "relaxed_in": "r²SCAN", "starting_structure": "a calculated one from the Alexandria database"}, "ground_state": {"method": "r²SCAN", "program": "dft", "energy_above_hull_meV_per_atom": 0, "band_gap_eV": 0.0, "band_gap_with_spin_orbit_eV": 0.0, "magnetic_order": "none"}, "notes_on_the_results": {"notes": ["HSE06 with spin–orbit coupling wasn't run, since so plain a metal would have no gap with it either."]}, "run_times": {"this_property": ["HSE06 single point with band energies (6 atoms, 175 k-points, bands at 8 k-points): 26 s on 16 vCPUs (Intel Xeon)."]}}